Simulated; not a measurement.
{"formula": "C11H14N2O2", "space_group": "C2/c", "property": "refractive index and optical absorption", "method": {"name": "r²SCAN+rVV10 by independent particles, moved to HSE06's gap, without excitons, local fields, phonons or spin–orbit coupling", "program": "dft", "known_error": "In our tests on three crystals of molecules or rare-gas atoms the refractive index was 6 to 9% too high, partly because their relaxed cells are denser than the measured ones."}, "notes": ["Local fields, which are strong in a molecule or a molecular ion, would lower the index most along its bonds, and can halve the birefringence, though they hardly changed a carbonate's.", "The onsets rest on HSE06's gap, which is too narrow in such crystals, and leave out excitons, which lower a real edge and so take back much of that error, or reverse it. In our two tests, that gap lay 0.3 and 0.4 eV above the measured edge of absorption.", "Coordinates of k are in the reciprocal axes of the conventional cell.", "The remaining notes are on the crystal's structure and ground state.", "In a crystal of molecules, the gap in r²SCAN+rVV10 was typically 35 to 45% narrower than by G₀W₀ in our tests."], "structure": {"cell": {"a": 12.208, "b": 7.704, "c": 10.559, "beta": 95.6}, "sites": [["C", "4e", 0, 0.0639, 0.25], ["C", "8f", 0.0176, 0.1748, 0.3709], ["C", "8f", 0.1018, 0.0531, 0.74], ["C", "8f", 0.1132, 0.3036, 0.3694], ["C", "8f", 0.1282, 0.1834, 0.8439], ["C", "8f", 0.1277, 0.3965, 0.4891], ["H", "8f", 0.0338, 0.0904, 0.4533], ["H", "8f", 0.0583, 0.2446, 0.1165], ["H", "8f", 0.0543, 0.255, 0.8638], ["H", "8f", 0.1005, 0.3987, 0.2924], ["H", "8f", 0.1584, 0.117, 0.9321], ["H", "8f", 0.1911, 0.2732, 0.8179], ["H", "8f", 0.191, 0.2385, 0.3567], ["O", "8f", 0.1575, 0.0367, 0.6515], ["N", "8f", 0.136, 0.4659, 0.5865]], "relaxed_in": "r²SCAN+rVV10", "starting_structure": "a measured one from the Crystallography Open Database"}, "values": {"refractive_index_at_long_wavelengths": 1.63, "electronic_permittivity": 2.67, "refractive_index_at_589_nm": 1.65, "refractive_index_at_589_nm_by_polarisation": {"at 19° from a": 1.6, "along b": 1.6, "at 13° from c": 1.75}, "birefringence_at_long_wavelengths": 0.149, "birefringence_at_589_nm": 0.156, "abbe_number": 55, "onset_of_direct_absorption_at_1_per_μm_eV": 5.29, "onset_above_band_gap_eV": 0.07, "onset_of_direct_absorption_at_10_per_μm_eV": 5.34, "direct_absorption_at_589_nm_per_μm": 0, "efficiency_of_an_ideal_solar_cell_0.5_μm_thick_by_direct_absorption_percent": 0.0}, "ground_state": {"method": "r²SCAN+rVV10", "program": "dft", "energy_above_hull_meV_per_atom": 208, "magnetic_order": "none"}, "notes_on_the_results": {"notes": ["Every transition is moved up by 1.37 eV, which makes the least direct gap 5.29 eV, as in HSE06. The band gap in HSE06 is 5.23 eV, and without phonons nothing is absorbed between the two.", "The transition across r²SCAN+rVV10's least direct gap, at the zone-boundary point k = (1, 0, 0), is weak: its Kane energy 2|p|²/m is 0.15 eV, as a mean over polarisations. That is summed over the 2 transitions within about 0.03 eV of the lowest. The first transition at that point whose mean Kane energy is 1 eV or more lies 3.06 eV higher. But absorption is strong just above that gap, so the transition across the least direct gap doesn't describe the edge.", "Some polarisation reaches 1 per μm at 5.29 eV, and at 5.85 eV all of them do, a spread of 0.56 eV. The first polarisation lies at 28° from a and the last at 24° from a, 52° apart. In between, the strongest absorption falls back to 0.01 per μm, at 5.60 eV.", "Up to 12 eV, the mean ε₂, smoothed by 0.1 eV, has peaks of 0.52 at 5.4 eV, 0.85 at 6.3 eV, 0.63 at 7.5 eV and 6.6 at 9.6 eV.", "The remaining notes are on the crystal's structure and ground state.", "Its volume ends 8% smaller than in the measured structure from which it began. The calculation leaves out thermal and zero-point expansion."]}, "run_times": {"this_property": ["HSE06 single point with band energies (58 atoms, 16 k-points, bands at 4 k-points): 22 s on 16 vCPUs (AMD EPYC).", "r²SCAN+rVV10 single point with independent-particle optics (58 atoms, 36 k-points, 209 bands, k·p interpolation between the k-points): 21 s on 16 vCPUs (AMD EPYC).", "r²SCAN+rVV10 single point with independent-particle optics (58 atoms, 36 k-points, 1 k-point for the optics, 84 empty bands): 13 s on 16 vCPUs (AMD EPYC).", "Together these used 15 vCPU-minutes."]}}